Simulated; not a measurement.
{"film": "amorphous In–Ga–Zn oxide (In:Ga:Zn = 5:1:6)", "defect": "one added H", "method": "Plane-wave PAW DFT in VASP 6.6.1, with the potentials In_d, Ga_d_GW, Zn, O and H, at 450 eV, in a periodic amorphous cell of about 72 metal atoms, made self-consistent at the one k-point (¼, ¼, ¼). Each run begins with a rough one in PBEsol, which in a charged cell gives a BRMIX warning, as it starts from neutral atoms. Every run is a single point at a structure that r²SCAN relaxed in our DFT code, in a cell that a learned potential had quenched. A defect's structure is a minimum from a search about one site. It needn't be the lowest there, nor its charge the stable one. The cell has one defect for about 100 O, and a uniform background cancels any charge. Its O are matched to the perfect film's by the least movement, which also names any vacant site, and a distance from the defect is from the nearest of that site and its H. r²SCAN and LAK are meta-GGAs, and HSE06 is a screened hybrid. A shift is a core electron's binding energy, as XPS sees it, less its element's mean in the perfect cell. An initial-state shift has no hole, and is that of the depth of r²SCAN's 1s level, for the metals too. A shift with the hole comes from the cost in total energy of taking an electron from one atom's O 1s, In 3d, Ga 2p or Zn 2p shell and out of the cell, while the valence electrons relax, without spin, and the atoms and the other core electrons are held. That cost less the 1s level's depth is set against its mean over eight O, or two atoms of that metal, drawn at random from the perfect cell, and the difference is added to the initial-state shift. A defect's cell is aligned with the perfect one on the levels of the half of the atoms that lie furthest from the defect. The atoms described are any hydroxyl's O, the nearest metal to any H on metal and, where electrons are trapped, the nearby metal or pair of metals whose spheres gain most s electrons in r²SCAN. Beside an H, those must also match the metals that hold the electrons in our DFT code. If that leaves no O or no metal, the most changed one is added, which is that within 4 Å whose 1s level the defect moves most, up or down. In, Ga and Zn count as bonded to O within 2.65, 2.35 and 2.5 Å, and to H within 2.45, 2.2 and 2.25, and H to O within 1.3.", "film's_making": "The film is modelled by 7 cubic, periodic and stoichiometric cells of 162 atoms, with no surface and no hydrogen of their own. A learned potential cooled each from a melt, at 10 K/ps from 1,900 to 700 K, at no pressure. 1 more of this film's cells was dropped for beginning to crystallise. r²SCAN relaxed the cells to zero pressure, though a cube keeps a shear stress of about 1 GPa, and aged them: it put a vacancy (neutral, and +2) or a proton at each O, or a hydride beside each metal atom, relaxed, undid that and relaxed again, and kept any form that was over 0.04 eV lower with no O–O or metal–metal bond. A wider search can still find lower ones. A sputtered or ALD film isn't made so, and its structure may differ.", "known_errors": "An initial-state shift can have the wrong sign beside a defect: in our first 450 or so defects, r²SCAN's hole added 0.4 to 1.0 eV at a hydroxyl, and took 0.3 to 1.0 eV from a metal with trapped electrons, 0.2 ± 0.1 from a hydride's metal and 0.1 ± 0.2 from an O beside a vacancy. Beside a charged defect that was alone, with no free carriers, the shifts would be roughly 0.2 eV higher for each positive charge and lower for each negative one, which can be 100% of them, and that isn't added. The few drawn atoms leave the zero of the shifts with a hole unsure by about 0.04 eV, or 8% of a shift of 0.5 eV. In five defects' cells, a cutoff of 600 eV or four k-points moved r²SCAN's shifts by at most 0.01 eV, or 2% of their mean size. Between gases, such shifts were within about 5% of those of PySCF with all electrons, though each metal had only two or three gases. No larger cell was tried, and no second code has repeated a film.", "lab_check": "Against hydroxyls' measured O 1s shifts in eight crystalline hydroxides and oxyhydroxides, r²SCAN's were 14% (0.16 eV) off on average, mostly too small, which passes our bar of 25%. LAK's and HSE06's were 12% off. In amorphous InGaZnO₄, ZnGa₂O₄ and ZnAl₂O₄, seven separations of O 1s from a metal's line, less the same in that metal's own oxide, were 92% (0.23 eV) off in r²SCAN, which misses that bar, though the sources themselves scatter by 0.1 to 0.3 eV. The shifts of metal–metal bonds in GaSe and InSe had the right sign and were 33% too small, but are too few for a test. No shift at a vacancy or a hydride was checked.", "series": "XPS shifts: added H atoms in amorphous In–Ga–Zn oxide (In:Ga:Zn = 5:1:6)", "cell": {"name": "cell 7, site 100", "atoms_with_no_defect": "In30 Ga6 Zn36 O90", "side_Å": 12.73, "film's_density_g/cm³": 6.14}, "charge": "+1", "hydrogen_is": "a hydroxyl", "atoms_within_4_Å_of_the_defect_or_described_below,_by_their_numbers_in_this_cell,_xyz_in_Å": "H 162: 0.00 0.00 0.00; O 112: 0.36 -0.59 -0.75; O 105: -0.66 0.91 1.02; Zn 59: -0.04 -2.18 0.48; In 0: -0.76 2.28 -0.54; Zn 62: 1.03 1.22 1.93; In 23: 2.29 0.41 -1.02; O 78: 2.31 -0.30 1.13; O 147: -2.00 -1.66 -0.15; In 14: -1.46 -0.80 -2.01; O 73: 1.27 2.30 -0.99; In 11: -2.16 -0.47 1.75; O 156: -0.35 -1.72 2.31; O 100: -1.18 1.27 -2.48; O 123: -0.24 -2.44 -2.63; O 138: 1.49 -3.35 0.18; O 81: 1.84 0.24 -3.17; In 22: 1.98 -1.37 3.02; Zn 36: 1.67 -1.70 -3.05; O 129: 3.33 -1.37 -1.57; O 108: 1.04 0.50 3.79; O 95: 2.00 2.90 1.88", "atoms": [{"line": "O 1s of atom 112", "is": "a hydroxyl's O", "neighbours_(and_how_many_O_each_metal_has)": "Zn at 2.05 Å (4 O), In at 2.18 Å (6 O), In at 2.22 Å (5 O); H at 1.020 Å", "from_the_defect_Å": 1.02, "in_the_perfect_film": "Zn at 1.92 Å (4 O), In at 2.12 Å (6 O), Zn at 2.16 Å (5 O), In at 2.16 Å (5 O)", "moved_from_there_Å": 0.51, "initial-state_shift_in_r²SCAN_eV": 0.25, "of_which_the_change_from_the_perfect_film_eV": 0.71, "shift_with_the_hole_eV": {"r²SCAN": 0.87, "LAK": 0.99, "HSE06": 0.87}}, {"line": "Zn 2p of atom 59", "is": "the most changed metal within 4 Å", "neighbours": "O at 1.92, 1.95, 2.05 and 2.12 Å; nearest metal Zn at 2.80 Å", "from_the_defect_Å": 2.23, "in_the_perfect_film": "O at 1.92, 1.92, 2.05 and 2.25 Å; nearest metal Zn at 2.98 Å", "moved_from_there_Å": 0.68, "initial-state_shift_in_r²SCAN_eV": 0.32, "of_which_the_change_from_the_perfect_film_eV": 0.43, "shift_with_the_hole_eV": {"r²SCAN": 0.41, "LAK": 0.45, "HSE06": 0.42}}], "other_atoms_within_4_Å": {"columns": "the atom (and its neighbours), its distance from the defect in Å, its initial-state shift in r²SCAN, and the change in that from the perfect film, in eV", "rows": ["O 105 (In2Zn) 1.52 -0.05 0.35", "In 0 (5 O) 2.46 -0.05 -0.01", "Zn 62 (4 O) 2.50 0.02 0.08", "In 23 (6 O) 2.54 -0.30 0.13", "O 78 (In2Zn3, was In2Zn4) 2.59 -0.26 -0.13", "O 147 (In2Zn2, was In2Zn) 2.60 0.30 0.60", "In 14 (5 O) 2.61 0.16 0.21", "O 73 (In3Zn) 2.81 -0.06 -0.04", "In 11 (6 O) 2.82 -0.21 0.32", "O 156 (In2Zn2) 2.90 -0.08 0.20", "O 100 (In2Zn, was In3Zn) 3.02 0.04 -0.21", "O 123 (In2Zn2) 3.60 0.17 0.45", "O 138 (InZn3) 3.67 0.48 0.39", "O 81 (InZn3) 3.67 -0.02 0.13", "In 22 (7 O) 3.86 0.45 0.01", "Zn 36 (5 O) 3.87 0.22 0.09", "O 129 (InZn3, was InZn2) 3.93 -0.09 0.33", "O 108 (In3Zn) 3.96 0.14 -0.01", "O 95 (InZn2) 3.99 -0.13 0.00"]}, "initial-state_shifts_in_r²SCAN_of_the_cell's_89_O_other_than_a_hydroxyl's": {"mean_change_from_the_perfect_film_of_the_12_within_4_Å_eV": 0.17, "greatest_eV": {"here": 0.75, "at_the_same_sites_in_the_perfect_film": 0.75}, "number_over_+0.8_eV": {"here": 0, "at_the_same_sites_in_the_perfect_film": 0}}, "rough_addition_to_the_shifts_beside_the_defect_if_it_were_alone,_with_no_background_or_free_carriers,_as_a_point_charge_in_the_film's_calculated_static_permittivity_eV": 0.19, "mean_seconds_for_one_hole_on_16_vCPUs,_with_the_last_two_starting_from_r²SCAN's_orbitals": {"the start in PBEsol": 242, "r²SCAN": 411, "LAK": 550, "HSE06": 2604}, "run_times": ["r²SCAN ground state, with core levels and field gradients, in VASP, 2 runs (162 to 163 atoms): 485 to 623 s each on 16 vCPUs (AMD EPYC, Intel Xeon).", "single points with a core hole in r²SCAN, then LAK, then HSE06, in VASP, 2 runs (163 atoms): 2,992 to 4,624 s each on 16 vCPUs (Intel Xeon).", "LAK ground state, with core levels and field gradients, in VASP (163 atoms): 732 s on 16 vCPUs (AMD EPYC).", "HSE06 ground state, with core levels and field gradients, in VASP (163 atoms): 3,172 s on 16 vCPUs (AMD EPYC)."]}